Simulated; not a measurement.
{"formula": "YScRu2", "space_group": "Fm-3m", "property": "Mössbauer parameters", "of": {"nucleus": "99Ru"}, "method": {"name": "r²SCAN", "program": "dft", "known_error": "In our tests its isomer shifts missed 11 measured ones by 0.06 mm/s on average, of a range of 1.9."}, "notes": ["The parameters are for atoms at rest. Velocities are for the γ ray of 89.4 keV.", "The isomer shift is against Ru metal, from the density at the nucleus by a straight line that is fitted to the measured shifts of 11 sites. Four of those are complex ions, which we calculated in salts of our own choice."], "structure": {"cell": {"a": 6.584}, "sites": [["Y", "4a", 0, 0, 0], ["Sc", "4b", 0.5, 0.5, 0.5], ["Ru", "8c", 0.25, 0.25, 0.25]], "relaxed_in": "r²SCAN", "starting_structure": "a calculated one from the Alexandria database"}, "values": {"sites": {"Ru": {"isomer_shift_mm_per_s": -0.18, "quadrupole_coupling_mm_per_s": 0}}}, "ground_state": {"method": "r²SCAN", "program": "dft", "energy_above_hull_meV_per_atom": 44, "magnetic_order": "none"}, "notes_on_the_results": {"notes": ["By Löwdin's projections, Ru's d orbitals hold 7.59 electrons. These counts move charge from anions to cations, so they compare only between sites with like neighbours, and to about 0.03 electron."]}, "run_times": {"this_property": ["r²SCAN single point with electric field gradients, 2 runs (4 atoms): 18 s (18×18×18 k-mesh) and 26 s (24×24×24 k-mesh) on 4 vCPUs (Intel Xeon).", "r²SCAN single point (4 atoms, 14×14×14 k-mesh): 11 s on 4 vCPUs (Intel Xeon).", "Together these used 3.7 vCPU-minutes."]}}